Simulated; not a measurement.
{"formula": "KH2AsO4", "space_group": "I-42d", "property": "orbital make-up of the electronic states", "method": {"name": "r²SCAN, with Löwdin's projections of the states", "program": "our DFT code", "known_error": "In our tests on 61 crystals, our DFT code and VASP agreed within 0.05 eV on a centre and 1 point on a share nine times in ten, but another choice of orbitals often changes a share by 10 to 60% of itself, and typically moves a centre by 0.1 eV, or by 0.3 for an early metal's d and 0.7 for a metal's p."}, "notes": ["Our DFT code projects the states on free atoms' orbitals, made orthogonal by Löwdin's method, and our own script averages over energy, so counts and shares are approximate.", "A shell's centre is the mean energy of the middle 80% of its filled states, over all its element's atoms, and its marks are the means around their 10% and 90% points. Its count includes its share of the bonds, so a formally empty shell has one too.", "What a shell has below the lowest energy that is counted, as in the 2s bands of N, O and F, is left out, so its count can be short.", "Energies are from the valence-band top, and states are counted down to −12 eV, or −17 for K 3p and As 4s. A shell may have gaps between its marks, so its centre is a mean and needn't be a level. Weight in a distant band can pull a mark far out, and the centre too.", "The shares of the highest filled and the lowest empty state are means over any states that are degenerate with them. Those within 0.3 eV can differ, since a flatter band nearby can outweigh that state.", "The remaining notes are on the crystal's structure and ground state.", "The gap in r²SCAN is typically 20 to 30% too narrow, by our tests."], "caution": "Some of these results are doubtful; see the notes after them.", "values": {"filled_shells": {"K 3p": {"electrons_per_atom": 6.0, "centre_eV": -10.26, "lower_mark_eV": -10.3, "upper_mark_eV": -10.2}, "H 1s": {"electrons_per_atom": 0.4, "centre_eV": -6.06, "lower_mark_eV": -8.5, "upper_mark_eV": -3.2}, "As 4s": {"electrons_per_atom": 0.6, "centre_eV": -8.13, "lower_mark_eV": -8.7, "upper_mark_eV": -5.9}, "As 4p": {"electrons_per_atom": 1.2, "centre_eV": -4.05, "lower_mark_eV": -6.1, "upper_mark_eV": -2.2}, "O 2p": {"electrons_per_atom": 5.0, "centre_eV": -1.82, "lower_mark_eV": -6.0, "upper_mark_eV": -0.2}}, "shares_within_0.3_eV_of_the_valence_band_top_percent": {"O 2p": 98, "the rest": 1}, "shares_within_0.3_eV_of_the_conduction_band_bottom_percent": {"O 2p": 17, "As 4s": 15, "H 1s": 4, "the rest": 63}, "shares_of_the_highest_filled_state_percent": {"O 2p": 99, "the rest": 1}, "shares_of_the_lowest_empty_state_percent": {"O 2p": 15, "As 4s": 14, "H 1s": 4, "the rest": 67}}, "structure": {"cell": {"a": 7.585, "c": 7.111}, "sites": [["K", "4a", 0, 0, 0], ["H", "8d", 0.3442, 0.25, 0.125], ["As", "4b", 0, 0, 0.5], ["O", "16e", 0.0915, 0.6585, 0.8865]], "relaxed_in": "r²SCAN", "starting_structure": "a calculated one from the Materials Project"}, "ground_state": {"method": "r²SCAN", "program": "our DFT code", "energy_above_hull_meV_per_atom": 11, "magnetic_order": "none"}, "notes_on_the_results": {"notes": ["The highest energy at which K 3p holds most of the states is −10.16 eV, and the next band begins 1.20 eV above that.", "The rest of the states lies in shells that aren't named, such as most elements' outer s, or in no orbital, as between the atoms. At the conduction-band bottom it is so large that the named shells are a poor description. Most metals' empty p shells aren't projected on, so their neighbours' counts and shares take in part of that weight.", "The remaining notes are on the crystal's structure and ground state.", "The crystal lies 11 meV per atom above another structure of this formula, one from the Materials Project in space group Fdd2."]}, "run_times": {"this_property": ["Our DFT code, r²SCAN single point with density of states (16 atoms, 5×5×5 k-mesh, 11×11×11 k-mesh for the density of states): 20 s on 16 vCPUs (Intel Xeon)."]}}